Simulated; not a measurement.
{"formula": "Ba4Zr3TiO12", "space_group": "I4mm", "property": "point defect", "of": {"defect": "O vacancy", "site": ["O", "2a", 0, 0, -0.0012]}, "method": {"name": "r²SCAN supercell at one k-point, searched from several starting structures in PBEsol, corrected for its size, and set against HSE06's band edges", "program": "VASP 6.6.1, with our DFT code for the band edges and the permittivity, our DFT code for the search for higher spins, and pydefect 0.10.1 for the correction", "known_error": "Seven anion vacancies' levels were 0.6 eV from measured ones on average; formation energies were 0.5 eV off for Schottky and Frenkel pairs, nearly all in halides, and a like calculation of neutral oxygen vacancies was 0.8 eV off."}, "notes": ["The remaining notes are on the crystal's structure and ground state.", "In a wide-gap oxide of Ti, V, Nb, Ta, Mo or W, the gap in r²SCAN is typically 0 to 15% below the measured edge of absorption, by our tests."], "caution": "Some of these results are doubtful; see the notes after them.", "values": {"host_band_gap_eV": 4.15, "stable_charges": [2, 1, 0], "further_charges_may_be_stable": true, "transition_levels": [{"charges": "+2/+1", "above_valence_band_eV": 3.8, "below_conduction_band_eV": 0.35, "kind": "electron localised at the defect"}, {"charges": "+1/0", "above_valence_band_eV": null, "below_conduction_band_eV": null}], "formation_energy_with_fermi_level_at_valence_band_top_eV": {"+2": -6.63, "+1": -2.83, "0": 1.17}, "formation_energy_with_fermi_level_in_mid_gap_eV": -2.48, "growth_for_these_energies": {"favours_the_defect": "most", "chemical_potentials_from_elements_at_0_K_eV": {"O": -5.41}, "in_equilibrium_with": ["the phases into which the crystal would decompose, in its place", "solid BaZrO₃ from the Materials Project", "solid Ti₂O from the Materials Project", "solid Ba₂TiO₄ from the Materials Project"]}, "opposite_growth": {"chemical_potentials_from_elements_at_0_K_eV": {"O": -1.1}, "in_equilibrium_with": ["the phases into which the crystal would decompose, in its place", "O₂ gas at 1000 K and 1 bar"], "adds_to_formation_energy_eV": 4.31}, "unpaired_electrons": {"+2": 0, "+1": 1, "0": null}, "capture_of_a_carrier": {"charge_before": 1, "captures": "hole", "zero_phonon_line_eV": 3.8, "relaxation_energy_eV": 1.1, "mean_phonon_energy_meV": 76, "huang_rhys_factor": 14.5, "classical_barrier_to_nonradiative_capture_eV": 1.65, "emission_peak_if_radiative_eV": 2.7, "emission_width_at_300_K_eV": 0.72}}, "structure": {"cell": {"a": 8.302, "c": 8.323}, "sites": [["Ba", "8c", 0.2495, 0.2495, 0], ["Zr", "2a", 0, 0, 0.2465], ["Zr", "4b", 0, 0.5, 0.2521], ["Ti", "2a", 0, 0, 0.7446], ["O", "2a", 0, 0, -0.0012], ["O", "2a", 0, 0, 0.5141], ["O", "4b", 0, 0.5, 0.0032], ["O", "8d", 0.2421, 0, 0.7533], ["O", "8d", 0.25, 0, 0.2558]], "relaxed_in": "r²SCAN", "starting_structure": "an ordered model of a disordered alloy, made by putting other elements into a structure from the Materials Project or the Crystallography Open Database and relaxing it with the learned potential PET-OMat"}, "ground_state": {"method": "r²SCAN", "program": "our DFT code", "energy_above_hull_meV_per_atom": 10, "magnetic_order": "none"}, "notes_on_the_results": {"notes": ["By its imaginary polar vibration the perfect crystal would distort at 0 K, and these numbers are for the undistorted form.", "Charges from +2 to 0 were calculated, in a supercell of 80 atoms whose images lie 11.7 Å apart. There, at one mean-value k-point, away from Γ, VASP relaxed eight defect structures with PBEsol, and then, with r²SCAN, the best at each charge that the defect held. A relaxation stops, often at its first step in the second functional, once it is predicted to gain under 4 meV more in the first or 8 meV in the second, and that gain is counted. One that runs out of steps may have up to 50 meV left. The size correction (after Kumagai and Oba) uses a static permittivity taken as 75 to over 200 by axis. In our DFT code's perturbation theory with r²SCAN a polar vibration is imaginary, at 68i cm⁻¹, so the crystal has no static permittivity of its own, and that vibration is taken as real and very soft. Of three sites it is on the one that is lowest at a charge of +2, by 0.00 and 0.98 eV in PBEsol. Its other charges were started only there, and on another site its levels may differ. Of the five sites that O has, only three were calculated.", "Aligned by the mean electrostatic potential, HSE06's valence-band top lies 0.72 eV below r²SCAN's, and its conduction-band bottom 0.38 eV above r²SCAN's, whose gap is 3.05 eV with the supercell's settings. Unless it is said below, a deep level stays put while those edges move, so its depth changes by that edge's shift.", "At the level (+2/+1) the electron is localised on a single Ti (one with 5 O neighbours). Its energy is taken from the orbital that it fills, in the distorted cell with that orbital empty, since r²SCAN would spread it out, and moves with the conduction-band bottom from r²SCAN to HSE06. The level (+1/0) isn't settled, since if the localised electron comes out too deep, it comes out too near the conduction band. The crossing (+2/0) doesn't depend on that, and lies 3.90 eV above the valence-band top.", "At a charge of +2, its nearest Zr (at first 2.06 Å away) moves about 0.3 Å outwards, and its nearest Ti (at first 2.11 Å away) moves about 0.2 Å outwards. At a charge of 0, its nearest Zr (at first 2.06 Å away) moves about 0.2 Å outwards, and its nearest Ti (at first 2.11 Å away) moves about 0.05 Å outwards. At a charge of +1 the defect has the localised electron. 83% of its orbital is on one Ti. The Ti's 5 bonds to O, of 1.80 to 1.99 Å, lengthen by between 0.00 and 0.13 Å.", "These energies put the crystal 10 meV per atom above its competing phases of other formulas, which is within the functional's error, so it is taken as level with them, which narrows the chemical potentials' range or fixes them.", "Where a closed shell's last filled and first empty orbitals lay close in energy and were at least partly localised, our DFT code relaxed it in r²SCAN both without spin and as a triplet. For the charge of 0, where they lay 0.23 eV apart, the triplet puts an electron into the conduction band, and so isn't counted as a state of the defect; its total energy is 0.20 eV lower than the closed shell's. With the true, wider gap the defect might hold such a triplet, so the spin at 0 is unsure in r²SCAN. No state with opposed spins and no net moment was sought.", "At a charge of +1 the defect can capture a hole from the valence-band top, which frees 3.80 eV. The atoms then move, by 2.2 amu^½ Å in mass-weighted distance, and give 1.10 eV to phonons, so the emission peaks at 2.70 eV. Of that relaxation, 0.40 eV is the correction for the cell's size, mostly for the ions' polarisation beyond it. The motion and its forces are only those within the cell. By the forces that set off that motion, the phonons' mean energy is 76 meV, and so the Huang–Rhys factor is 14. That makes the band 0.68 eV wide at half its height in the cold, and 0.72 eV at 300 K. The two states' parabolas cross 1.6 eV up, which is the classical barrier to capture without light. Any error in HSE06's gap passes into these energies. Stiff modes rule the phonons' mean energy, so the Huang–Rhys factor is a lower bound. In our tests in GaN, this method's emission peaks were 0.15 to 0.9 eV too low.", "No run was made at a negative charge, since the search stops where PBEsol shows no level of the defect's own for more electrons, so such a state isn't ruled out.", "Whether the perfect crystal traps an electron as deeply isn't known.", "These numbers aren't settled, and are only for information. Counted from the valence-band top, the runs put the level (+1/0) at 4.00 eV.", "O₂ is taken as no richer than at 1000 K and 1 bar, and all else is at 0 K. With the Fermi level less than 3.32 eV above the valence-band top its energy is below zero, so it would form until it had pushed the Fermi level back.", "The charge +1 is stable by only 0.10 eV, which is within this method's error, so it may not be stable at all. In such a compound of Ti, HSE06's gap may be too wide as well as too narrow, and the levels' depths err with it. The edges' error also passes into the formation energies of charged states, and of those with a shallow or localised carrier."]}, "run_times": {"this_property": ["Our DFT code, r²SCAN single point, 2 runs (20 atoms): 13 s (32 k-points) and 26 s (192 k-points) on 4 vCPUs (AMD EPYC).", "Our DFT code, HSE06 single point with band energies (20 atoms, 3×3×3 k-mesh, bands at 1 k-point): 29 s on 16 vCPUs (AMD EPYC).", "Our DFT code, r²SCAN single point with band energies (20 atoms, 4×4×4 k-mesh, bands at 4 k-points): 9 s on 4 vCPUs (AMD EPYC).", "Our DFT code, r²SCAN DFPT Γ-point phonons, permittivity and Born charges with their ground state (20 atoms, 32 k-points, 32-point k-mesh for the density and further k-points of its own for the field's response): 47 s on 16 vCPUs (AMD EPYC).", "pydefect, finite-size charge corrections, 9 runs: 2 to 3 s each on 4 vCPUs, summing to 26 s.", "Our DFT code, r²SCAN relaxation of a supercell's atoms, to compare its spins, 2 runs (79 atoms, 1 k-point): 60 s (2 steps) and 6.6 min (spin-polarised, 6 steps) on 4 vCPUs (Intel Xeon).", "Its runs, timed or not, include those on the perfect crystal, and any on an element, but not those behind its hull of competing phases."]}}